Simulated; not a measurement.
{"formula": "RbAtBr4", "space_group": "C2/c", "property": "relaxed structure and formation energy", "method": {"name": "r²SCAN+rVV10", "program": "our DFT code", "known_error": "On compounds with a large volume per atom in our tests, it missed measured formation enthalpies by 0.06 eV per atom and volumes by 1.7% on average."}, "notes": ["A learned potential took the relaxation's first steps, and DFT finished it. No distortion of lower symmetry was looked for, except any that an order of spins or orbitals brings, so the crystal may be unstable against one.", "The values with spin–orbit coupling rest on a further run, with no atom moved. All the others leave it out. In our tests on six compounds, our DFT code and VASP differed by 0.01 eV per atom on average in the coupling's effect on the formation energy.", "The hull is built from a list of measured and predicted phases of these elements, in the same method. Most of those were relaxed by a learned potential and then loosely by DFT, which in a few left the potential's cell as it was.", "A label such as Br1 counts that element's sites, in the structure's order.", "The formation energy is relative to bcc Rb, solid At₂ (a calculated form, as the solid has never been made) and solid Br₂.", "Our list of phases has no other structure of this formula, so none was compared.", "Nearly all the compounds of At from which the hull is built are copies of like elements' compounds, so a missing competing phase is likelier than usual.", "Spin–orbit coupling, left out unless a result names it, is strong in At. In our r²SCAN tests it raised four astatides' formation energies by 0.2 eV per At atom, lowered KAtF₄'s by as much, and narrowed the astatides' gaps by up to 0.9 eV.", "Astatine has no stable isotope, so this crystal is radioactive.", "The gap of a halide in r²SCAN+rVV10 is typically 25 to 35% too narrow, by our tests.", "With spin–orbit coupling a gap in r²SCAN+rVV10 is usually too narrow, so it needn't be nearer the real one than the gap without."], "values": {"formation_energy_eV_per_atom": -0.829, "energy_above_hull_meV_per_atom": 0, "band_gap_eV": 2.12, "gap_is_direct": true, "least_direct_gap_eV": 2.12, "density_g_per_cm3": 4.69, "volume_Å3_per_atom": 36.31, "magnetic_order": "none", "formation_energy_with_spin_orbit_eV_per_atom": -0.852, "band_gap_with_spin_orbit_eV": 1.91, "least_direct_gap_with_spin_orbit_eV": 1.99, "dimensions_of_bonding": 3, "is_polar": false, "nearest_neighbours_Å": {"At–Br": 2.74, "Rb–Br": 3.52}, "neighbours": {"Rb": "10 Br at 3.52 to 3.95 Å", "At": "4 Br (2 at 2.74 and 2 at 2.76 Å)", "Br1": "1 At at 2.74 Å and 3 Rb (1 at 3.52, 1 at 3.59 and 1 at 3.80 Å)", "Br2": "1 At at 2.76 Å and 2 Rb at 3.68 and 3.95 Å"}, "lowest_mixture_of_other_formulas": [{"formula": "AtBr3", "space_group": "P-1", "share_of_atoms": 0.667, "formation_energy_eV_per_atom": -0.162, "structure_is_by_analogy": true}, {"formula": "RbBr", "space_group": "Pm-3m", "share_of_atoms": 0.333, "formation_energy_eV_per_atom": -1.985, "structure_is_from": "the Materials Project"}], "energy_above_that_mixture_meV_per_atom": -59}, "structure": {"cell": {"a": 13.15, "b": 5.977, "c": 11.204, "beta": 98.23}, "sites": [["Rb", "4e", 0, 0.2475, 0.25], ["At", "4c", 0.25, 0.25, 0], ["Br", "8f", 0.0427, 0.2459, 0.9212], ["Br", "8f", 0.229, 0.103, 0.6534]], "relaxed_in": "r²SCAN+rVV10", "before_relaxation": {"source": "a guess, made by putting other elements into another crystal's structure, with its cell estimated from like compounds, by learned potentials and a fit to DFT's volumes", "space_group": "C2/c", "cell": {"a": 13.434, "b": 6.031, "c": 11.438, "beta": 102.74}, "sites": [["Rb", "4e", 0, 0.2404, 0.25], ["At", "4c", 0.25, 0.25, 0], ["Br", "8f", 0.0407, 0.2526, 0.923], ["Br", "8f", 0.2331, 0.0948, 0.6541]]}}, "notes_on_the_results": {"notes": ["The RbBr in the mixture lies 3 meV per atom below its usual form, which is in space group Fm-3m (COD 9009737).", "The relaxed crystal is itself among the listed phases, one built by analogy with a form of RbIBr₄.", "No moments survive from a start with parallel spins.", "The band gap is direct, at the zone-boundary point k = (0.5, 0.5, −0.5). The valence bands are as high at a point near k = (0.58, 0.42, 0.25), to within 0.01 eV. The conduction bands are as low at a point near k = (0.5, 0.33, 0), to within 0.01 eV. Here k is in the reciprocal axes of the conventional cell."]}, "run_times": {"relaxation_and_ground_state": ["The learned potential PET-MAD, first guess at the structure, which DFT may not use (12 atoms): 14 s on 4 vCPUs (Intel Xeon).", "Our DFT code, r²SCAN+rVV10 single point, 2 runs (12 atoms): 30 s (16 k-points) and 1.9 min (24 k-points, spin-polarised) on 4 vCPUs (Intel Xeon).", "Our DFT code, r²SCAN+rVV10 relaxation, 2 runs (12 atoms): 34 s (98 k-points, 2 steps) and 3.8 min (24 k-points, 26 steps) on 16 vCPUs (Intel Xeon).", "Our DFT code, r²SCAN+rVV10 single point with band energies (12 atoms, 24 k-points, bands at 66 k-points): 20 s on 16 vCPUs (Intel Xeon).", "Our DFT code, r²SCAN+rVV10 single point with band energies (12 atoms, 24 k-points, bands at 20 k-points): 45 s on 4 vCPUs (Intel Xeon).", "Our DFT code, r²SCAN+rVV10+SOC single point with band energies, 2 runs (12 atoms, 16 k-points): 61 s (bands at 13 k-points) and 14 min (with a search for the band edges over many further k-points) on 16 vCPUs (Intel Xeon).", "Together these used 5.5 vCPU-hours."]}}